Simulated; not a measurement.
{"series": "on α-cristobalite SiO₂(101) with 4.9 single silanols per nm², at a grafted M–OH: ZnEt₂ binds at O–H and loses Et as C₂H₆", "what_changes": "the hydroxide or amide that is grafted beneath", "about": "These values are gathered from the members' own records, and the series may have further members that aren't given here. A pair of members is compared in the methods that have both. The methods disagree on it if two put it in opposite orders, each by more than any stated margin, and it's otherwise too close to tell if one is within that margin. Signs are counted likewise. A percentage is null where the mean size is within the margin. Agreement between methods doesn't show that they're right.", "quantities": [{"quantity": "the barrier from the lowest earlier minimum on the surface to the saddle, in eV", "methods_and_checks": [{"for": ["Al(OH)₂", "B(OH)₂", "Ga(OH)₂", "In(OH)₂", "La(OH)₂", "Mg(OH)", "Sn(OH)₃", "Y(OH)₂", "Zr(OH)₃"], "about": "Plane-wave PAW DFT on slabs in VASP 6.6.1, with no zero-point terms. A learned potential proposed the structures, r²SCAN+rVV10 converged them, and any other method is a single point on those. This sort of step missed our check against measurements. Against 4 measured apparent activation energies, of silanes with silica's OH and of water with Al–CH₃, with zero-point terms added, r²SCAN+rVV10 was off by 0.27 eV on average (31% of their mean size), and too low in 2. On the same structures the error was 0.26 eV (30%) in HSE06-D3(BJ), 0.28 eV (33%) in rev-vdW-DF2, 0.48 eV (56%) in RPBE. Of 5 differences over 0.3 eV between those cases, r²SCAN+rVV10 had the right sign in 3, and was off by 0.45 eV (55%) on average. One reference was measured in supercritical CO₂, and one is our slope through two measured rates. No barrier of a metal precursor, or on a nitride, was checked. As a rough test of energies, one molecule's ligand exchanges in r²SCAN+rVV10 released this share of a whole cycle's measured heat, which includes the film's condensation: 72% for Al₂O₃. These checks, and any counts of repeated searches, are from calculations in our DFT code, another code. On our DFT code's structures for 81 cases, VASP's barriers and energies differed from that code's by a mean 0.016 eV in r²SCAN+rVV10 (1.4% of their mean size), by 0.009 eV or less in HSE06-D3(BJ) and RPBE (under 1%), and by 0.031 eV in rev-vdW-DF2 (3%). In the 38 quickest of 64 cases that were repeated whole, r²SCAN+rVV10's values differed by a median 0.013 eV (1%). But three of those searches ended with another path or site, and had values up to fourfold, or 1.5 eV, apart. RPBE has no dispersion term, so can put a state that dispersion binds, as it does a large adsorbed molecule, far too high. The methods' agreement is therefore also counted without it."}, {"for": ["Ge(OH)₃", "Ta(OH)₄", "Zn(OH)"], "about": "Plane-wave PAW DFT on slabs in VASP 6.6.1, with no zero-point terms. A learned potential proposed the structures, r²SCAN+rVV10 converged them, and any other method is a single point on those. This sort of step missed our check against measurements. Against 4 measured apparent activation energies, of silanes with silica's OH and of water with Al–CH₃, with zero-point terms added, r²SCAN+rVV10 was off by 0.27 eV on average (31% of their mean size), and too low in 2. On the same structures the error was 0.26 eV (30%) in HSE06-D3(BJ), 0.28 eV (33%) in rev-vdW-DF2, 0.48 eV (56%) in RPBE. Of 5 differences over 0.3 eV between those cases, r²SCAN+rVV10 had the right sign in 3, and was off by 0.45 eV (55%) on average. One reference was measured in supercritical CO₂, and one is our slope through two measured rates. No barrier of a metal precursor, or on a nitride, was checked. As a rough test of energies, one molecule's ligand exchanges in r²SCAN+rVV10 released this share of a whole cycle's measured heat, which includes the film's condensation: 72% for Al₂O₃. These checks, and any counts of repeated searches, are from calculations in our DFT code, another code. On our DFT code's structures for 81 cases, VASP's barriers and energies differed from that code's by a mean 0.016 eV in r²SCAN+rVV10 (1.4% of their mean size), by 0.009 eV or less in HSE06-D3(BJ) and RPBE (under 1%), and by 0.031 eV in rev-vdW-DF2 (3%). In the 38 quickest of 64 cases that were repeated whole, r²SCAN+rVV10's values differed by a median 0.013 eV (1%). But three of those searches ended with another path or site, and had values up to fourfold, or 1.5 eV, apart. RPBE has no dispersion term, so can put a state that dispersion binds, as it does a large adsorbed molecule, far too high. The methods' agreement is therefore also counted without it. A value “on a cluster” is a hybrid's on the slab, corrected to the named method on a cluster that is cut from it, and so isn't independent of that hybrid's."}], "members": [{"member": "Al(OH)₂", "note": "Its own record lists a doubt. It counts from a lower form of the surface than most other steps on grafted hydroxides, so a difference from those can be that of their forms. In such a lowest product the bridging O usually keeps an H, and the graft can gain a further bond to the surface, which the value includes.", "r²SCAN+rVV10": 1.01, "HSE06-D3(BJ)": 1.06, "rev-vdW-DF2": 0.95, "RPBE": 0.75}, {"member": "B(OH)₂", "r²SCAN+rVV10": 0.54, "HSE06-D3(BJ)": 0.7, "rev-vdW-DF2": 0.57, "RPBE": 0.68}, {"member": "Ga(OH)₂", "note": "Its own record lists a doubt. It counts from a metastable hydroxide, unlike some other steps on grafted hydroxides, so a difference from those can be that of their forms. In such a lowest product the bridging O usually keeps an H, and the graft can gain a further bond to the surface, which the value includes.", "r²SCAN+rVV10": 0.94, "HSE06-D3(BJ)": 0.97, "rev-vdW-DF2": 0.84, "RPBE": 1.1}, {"member": "Ge(OH)₃", "note": "Its own record lists a doubt.", "r²SCAN+rVV10": 0.8, "CCSD(T) on a cluster": 0.82, "HSE06-D3(BJ)": 0.9, "rev-vdW-DF2": 0.86, "RPBE": 0.66, "ωB97M-V on a cluster": 0.93}, {"member": "In(OH)₂", "note": "Its own record lists a doubt. It counts from a metastable hydroxide, unlike some other steps on grafted hydroxides, so a difference from those can be that of their forms. In such a lowest product the bridging O usually keeps an H, and the graft can gain a further bond to the surface, which the value includes.", "r²SCAN+rVV10": 0.7, "HSE06-D3(BJ)": 0.77, "rev-vdW-DF2": 0.68, "RPBE": 1.06}, {"member": "La(OH)₂", "note": "Its own record lists a doubt. It counts from a metastable hydroxide, unlike some other steps on grafted hydroxides, so a difference from those can be that of their forms.", "r²SCAN+rVV10": 0.64, "HSE06-D3(BJ)": 0.63, "rev-vdW-DF2": 0.59, "RPBE": 0.08}, {"member": "Mg(OH)", "note": "Its own record lists a doubt. It counts from a metastable hydroxide, unlike some other steps on grafted hydroxides, so a difference from those can be that of their forms. In such a lowest product the bridging O usually keeps an H, and the graft can gain a further bond to the surface, which the value includes.", "r²SCAN+rVV10": 0.21, "HSE06-D3(BJ)": 0.25, "rev-vdW-DF2": 0.21, "RPBE": 0.27}, {"member": "Sn(OH)₃", "note": "Its own record lists a doubt. It counts from a metastable hydroxide, unlike some other steps on grafted hydroxides, so a difference from those can be that of their forms. In such a lowest product the bridging O usually keeps an H, and the graft can gain a further bond to the surface, which the value includes.", "r²SCAN+rVV10": 0.68, "HSE06-D3(BJ)": 0.8, "rev-vdW-DF2": 0.64, "RPBE": 0.32}, {"member": "Ta(OH)₄", "note": "In such a lowest product the bridging O usually keeps an H, and the graft can gain a further bond to the surface, which the value includes.", "r²SCAN+rVV10": 0.24, "HSE06-D3(BJ)": 0.29, "rev-vdW-DF2": 0.26, "RPBE": 0.37, "ωB97M-V on a cluster": 0.38}, {"member": "Y(OH)₂", "note": "Its own record lists a doubt. A ligand on its prepared surface had gained or lost an atom. In such a lowest product the bridging O usually keeps an H, and the graft can gain a further bond to the surface, which the value includes.", "r²SCAN+rVV10": 1.39, "HSE06-D3(BJ)": 1.34, "rev-vdW-DF2": 1.22, "RPBE": 1.02}, {"member": "Zn(OH)", "note": "Its own record lists a doubt. It counts from a metastable hydroxide, unlike some other steps on grafted hydroxides, so a difference from those can be that of their forms. In such a lowest product the bridging O usually keeps an H, and the graft can gain a further bond to the surface, which the value includes.", "r²SCAN+rVV10": 1.12, "HSE06-D3(BJ)": 1.2, "rev-vdW-DF2": 1.08, "RPBE": 0.81, "ωB97M-V on a cluster": 1.31}, {"member": "Zr(OH)₃", "note": "Its own record lists a doubt. In such a lowest product the bridging O usually keeps an H, and the graft can gain a further bond to the surface, which the value includes.", "r²SCAN+rVV10": 0.74, "HSE06-D3(BJ)": 0.8, "rev-vdW-DF2": 0.76, "RPBE": 0.84}], "agreement": {"margin": 0.03, "all methods but RPBE and CCSD(T) on a cluster and ωB97M-V on a cluster": {"on_each_member's_sign": {"agree": 12, "disagree": 0}, "on_each_pair's_order": {"agree": 60, "disagree": 1, "too_close_to_tell": 5}}, "all methods": {"on_each_member's_sign": {"agree": 12, "disagree": 0}, "on_each_pair's_order": {"agree": 45, "disagree": 15, "too_close_to_tell": 6}}, "HSE06-D3(BJ) against r²SCAN+rVV10": {"on_each_member's_sign": {"agree": 12, "disagree": 0}, "on_each_pair's_order": {"agree": 61, "disagree": 1, "too_close_to_tell": 4}, "mean_difference": 0.0583, "mean_absolute_difference_as_percent_of_the_mean_size": 9.1, "mean_absolute_difference_in_changes_between_members_as_percent_of_their_mean_size": 16.3}, "rev-vdW-DF2 against r²SCAN+rVV10": {"on_each_member's_sign": {"agree": 12, "disagree": 0}, "on_each_pair's_order": {"agree": 62, "disagree": 0, "too_close_to_tell": 4}, "mean_difference": -0.0292, "mean_absolute_difference_as_percent_of_the_mean_size": 6.8, "mean_absolute_difference_in_changes_between_members_as_percent_of_their_mean_size": 18.2}, "RPBE against r²SCAN+rVV10": {"on_each_member's_sign": {"agree": 12, "disagree": 0}, "on_each_pair's_order": {"agree": 47, "disagree": 15, "too_close_to_tell": 4}, "mean_difference": -0.0875, "mean_absolute_difference_as_percent_of_the_mean_size": 32.7, "mean_absolute_difference_in_changes_between_members_as_percent_of_their_mean_size": 83.8}, "ωB97M-V on a cluster against r²SCAN+rVV10": {"on_each_member's_sign": {"agree": 3, "disagree": 0}, "on_each_pair's_order": {"agree": 3, "disagree": 0}, "mean_difference": 0.153, "mean_absolute_difference_as_percent_of_the_mean_size": 21.3, "mean_absolute_difference_in_changes_between_members_as_percent_of_their_mean_size": 6.8}}}, {"quantity": "the largest rise on the whole way from the reactants to the products, any desorption included, in eV", "methods_and_checks": [{"for": ["Al(OH)₂", "B(OH)₂", "Ga(OH)₂", "In(OH)₂", "La(OH)₂", "Mg(OH)", "Sn(OH)₃", "Y(OH)₂", "Zr(OH)₃"], "about": "Plane-wave PAW DFT on slabs in VASP 6.6.1, with no zero-point terms. A learned potential proposed the structures, r²SCAN+rVV10 converged them, and any other method is a single point on those. This sort of step missed our check against measurements. Against 4 measured apparent activation energies, of silanes with silica's OH and of water with Al–CH₃, with zero-point terms added, r²SCAN+rVV10 was off by 0.27 eV on average (31% of their mean size), and too low in 2. On the same structures the error was 0.26 eV (30%) in HSE06-D3(BJ), 0.28 eV (33%) in rev-vdW-DF2, 0.48 eV (56%) in RPBE. Of 5 differences over 0.3 eV between those cases, r²SCAN+rVV10 had the right sign in 3, and was off by 0.45 eV (55%) on average. One reference was measured in supercritical CO₂, and one is our slope through two measured rates. No barrier of a metal precursor, or on a nitride, was checked. As a rough test of energies, one molecule's ligand exchanges in r²SCAN+rVV10 released this share of a whole cycle's measured heat, which includes the film's condensation: 72% for Al₂O₃. These checks, and any counts of repeated searches, are from calculations in our DFT code, another code. On our DFT code's structures for 81 cases, VASP's barriers and energies differed from that code's by a mean 0.016 eV in r²SCAN+rVV10 (1.4% of their mean size), by 0.009 eV or less in HSE06-D3(BJ) and RPBE (under 1%), and by 0.031 eV in rev-vdW-DF2 (3%). In the 38 quickest of 64 cases that were repeated whole, r²SCAN+rVV10's values differed by a median 0.013 eV (1%). But three of those searches ended with another path or site, and had values up to fourfold, or 1.5 eV, apart. RPBE has no dispersion term, so can put a state that dispersion binds, as it does a large adsorbed molecule, far too high. The methods' agreement is therefore also counted without it."}, {"for": ["Ge(OH)₃", "Ta(OH)₄", "Zn(OH)"], "about": "Plane-wave PAW DFT on slabs in VASP 6.6.1, with no zero-point terms. A learned potential proposed the structures, r²SCAN+rVV10 converged them, and any other method is a single point on those. This sort of step missed our check against measurements. Against 4 measured apparent activation energies, of silanes with silica's OH and of water with Al–CH₃, with zero-point terms added, r²SCAN+rVV10 was off by 0.27 eV on average (31% of their mean size), and too low in 2. On the same structures the error was 0.26 eV (30%) in HSE06-D3(BJ), 0.28 eV (33%) in rev-vdW-DF2, 0.48 eV (56%) in RPBE. Of 5 differences over 0.3 eV between those cases, r²SCAN+rVV10 had the right sign in 3, and was off by 0.45 eV (55%) on average. One reference was measured in supercritical CO₂, and one is our slope through two measured rates. No barrier of a metal precursor, or on a nitride, was checked. As a rough test of energies, one molecule's ligand exchanges in r²SCAN+rVV10 released this share of a whole cycle's measured heat, which includes the film's condensation: 72% for Al₂O₃. These checks, and any counts of repeated searches, are from calculations in our DFT code, another code. On our DFT code's structures for 81 cases, VASP's barriers and energies differed from that code's by a mean 0.016 eV in r²SCAN+rVV10 (1.4% of their mean size), by 0.009 eV or less in HSE06-D3(BJ) and RPBE (under 1%), and by 0.031 eV in rev-vdW-DF2 (3%). In the 38 quickest of 64 cases that were repeated whole, r²SCAN+rVV10's values differed by a median 0.013 eV (1%). But three of those searches ended with another path or site, and had values up to fourfold, or 1.5 eV, apart. RPBE has no dispersion term, so can put a state that dispersion binds, as it does a large adsorbed molecule, far too high. The methods' agreement is therefore also counted without it. A value “on a cluster” is a hybrid's on the slab, corrected to the named method on a cluster that is cut from it, and so isn't independent of that hybrid's."}], "members": [{"member": "Al(OH)₂", "note": "Its own record lists a doubt. It counts from a lower form of the surface than most other steps on grafted hydroxides, so a difference from those can be that of their forms. In such a lowest product the bridging O usually keeps an H, and the graft can gain a further bond to the surface, which the value includes.", "r²SCAN+rVV10": 1.01, "HSE06-D3(BJ)": 1.06, "rev-vdW-DF2": 0.95, "RPBE": 1.03}, {"member": "B(OH)₂", "r²SCAN+rVV10": 0.54, "HSE06-D3(BJ)": 0.7, "rev-vdW-DF2": 0.57, "RPBE": 1.1}, {"member": "Ga(OH)₂", "note": "Its own record lists a doubt. It counts from a metastable hydroxide, unlike some other steps on grafted hydroxides, so a difference from those can be that of their forms. In such a lowest product the bridging O usually keeps an H, and the graft can gain a further bond to the surface, which the value includes.", "r²SCAN+rVV10": 0.94, "HSE06-D3(BJ)": 0.97, "rev-vdW-DF2": 0.84, "RPBE": 1.25}, {"member": "Ge(OH)₃", "note": "Its own record lists a doubt.", "r²SCAN+rVV10": 0.8, "CCSD(T) on a cluster": 0.82, "HSE06-D3(BJ)": 0.9, "rev-vdW-DF2": 0.86, "RPBE": 1.17, "ωB97M-V on a cluster": 0.93}, {"member": "In(OH)₂", "note": "Its own record lists a doubt. It counts from a metastable hydroxide, unlike some other steps on grafted hydroxides, so a difference from those can be that of their forms. In such a lowest product the bridging O usually keeps an H, and the graft can gain a further bond to the surface, which the value includes.", "r²SCAN+rVV10": 0.7, "HSE06-D3(BJ)": 0.77, "rev-vdW-DF2": 0.68, "RPBE": 1.28}, {"member": "La(OH)₂", "note": "Its own record lists a doubt. It counts from a metastable hydroxide, unlike some other steps on grafted hydroxides, so a difference from those can be that of their forms.", "r²SCAN+rVV10": 0.64, "HSE06-D3(BJ)": 0.63, "rev-vdW-DF2": 0.59, "RPBE": 0.08}, {"member": "Mg(OH)", "note": "Its own record lists a doubt. It counts from a metastable hydroxide, unlike some other steps on grafted hydroxides, so a difference from those can be that of their forms. In such a lowest product the bridging O usually keeps an H, and the graft can gain a further bond to the surface, which the value includes.", "r²SCAN+rVV10": 0.21, "HSE06-D3(BJ)": 0.25, "rev-vdW-DF2": 0.21, "RPBE": 0.3}, {"member": "Sn(OH)₃", "note": "Its own record lists a doubt. It counts from a metastable hydroxide, unlike some other steps on grafted hydroxides, so a difference from those can be that of their forms. In such a lowest product the bridging O usually keeps an H, and the graft can gain a further bond to the surface, which the value includes.", "r²SCAN+rVV10": 0.68, "HSE06-D3(BJ)": 0.8, "rev-vdW-DF2": 0.64, "RPBE": 0.81}, {"member": "Ta(OH)₄", "note": "In such a lowest product the bridging O usually keeps an H, and the graft can gain a further bond to the surface, which the value includes.", "r²SCAN+rVV10": 0.24, "HSE06-D3(BJ)": 0.29, "rev-vdW-DF2": 0.26, "RPBE": 0.91, "ωB97M-V on a cluster": 0.38}, {"member": "Y(OH)₂", "note": "Its own record lists a doubt. A ligand on its prepared surface had gained or lost an atom. In such a lowest product the bridging O usually keeps an H, and the graft can gain a further bond to the surface, which the value includes.", "r²SCAN+rVV10": 1.39, "HSE06-D3(BJ)": 1.34, "rev-vdW-DF2": 1.22, "RPBE": 1.29}, {"member": "Zn(OH)", "note": "Its own record lists a doubt. It counts from a metastable hydroxide, unlike some other steps on grafted hydroxides, so a difference from those can be that of their forms. In such a lowest product the bridging O usually keeps an H, and the graft can gain a further bond to the surface, which the value includes.", "r²SCAN+rVV10": 1.12, "HSE06-D3(BJ)": 1.2, "rev-vdW-DF2": 1.08, "RPBE": 1.38, "ωB97M-V on a cluster": 1.31}, {"member": "Zr(OH)₃", "note": "Its own record lists a doubt. In such a lowest product the bridging O usually keeps an H, and the graft can gain a further bond to the surface, which the value includes.", "r²SCAN+rVV10": 0.74, "HSE06-D3(BJ)": 0.8, "rev-vdW-DF2": 0.76, "RPBE": 1.22}], "agreement": {"margin": 0.03, "all methods but RPBE and CCSD(T) on a cluster and ωB97M-V on a cluster": {"on_each_member's_sign": {"agree": 12, "disagree": 0}, "on_each_pair's_order": {"agree": 60, "disagree": 1, "too_close_to_tell": 5}}, "all methods": {"on_each_member's_sign": {"agree": 12, "disagree": 0}, "on_each_pair's_order": {"agree": 45, "disagree": 14, "too_close_to_tell": 7}}, "HSE06-D3(BJ) against r²SCAN+rVV10": {"on_each_member's_sign": {"agree": 12, "disagree": 0}, "on_each_pair's_order": {"agree": 61, "disagree": 1, "too_close_to_tell": 4}, "mean_difference": 0.0583, "mean_absolute_difference_as_percent_of_the_mean_size": 9.1, "mean_absolute_difference_in_changes_between_members_as_percent_of_their_mean_size": 16.3}, "rev-vdW-DF2 against r²SCAN+rVV10": {"on_each_member's_sign": {"agree": 12, "disagree": 0}, "on_each_pair's_order": {"agree": 62, "disagree": 0, "too_close_to_tell": 4}, "mean_difference": -0.0292, "mean_absolute_difference_as_percent_of_the_mean_size": 6.8, "mean_absolute_difference_in_changes_between_members_as_percent_of_their_mean_size": 18.2}, "RPBE against r²SCAN+rVV10": {"on_each_member's_sign": {"agree": 12, "disagree": 0}, "on_each_pair's_order": {"agree": 47, "disagree": 14, "too_close_to_tell": 5}, "mean_difference": 0.234, "mean_absolute_difference_as_percent_of_the_mean_size": 45.8, "mean_absolute_difference_in_changes_between_members_as_percent_of_their_mean_size": 100.2}, "ωB97M-V on a cluster against r²SCAN+rVV10": {"on_each_member's_sign": {"agree": 3, "disagree": 0}, "on_each_pair's_order": {"agree": 3, "disagree": 0}, "mean_difference": 0.153, "mean_absolute_difference_as_percent_of_the_mean_size": 21.3, "mean_absolute_difference_in_changes_between_members_as_percent_of_their_mean_size": 6.8}}}, {"quantity": "the saddle's energy from the gas, in eV"}, {"quantity": "the adsorption energy, in eV"}, {"quantity": "the reaction energy, in eV"}]}